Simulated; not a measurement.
{"title": "SiCl₄ leaving (*Ge)SiCl₃, with a neighbour's Cl, on Si(100)-(2×1), with one Cl on each dimer atom (after 2 Cl₂)", "sort": "elimination of a saturated product", "process": "chemical etching, by neutral molecules or atoms in a vacuum, with no ions, light or solvent", "equation": "(*Ge)SiCl₃ + *Ge–Cl → *Ge–*Ge + SiCl₄(g)", "notation": "A star marks an atom that is bound to the rest of the solid, a dot a dangling bond, and (g) one molecule or atom in the gas.", "surface": "Si(100)-(2×1), with one Cl on each dimer atom. Ge took the place of three of the Si atoms that bind the reacting atom to the solid. The surface had already been through (*Ge)₂(*GeCl)SiCl + Cl₂(g) → (*Ge)₂SiCl₂ + *GeCl₂. Then came (*Ge)₂SiCl₂ + Cl₂(g) → (*Ge)SiCl₃ + *GeCl. Each earlier step gave the lowest such product that a search found, whatever its barrier.", "series": [{"series": "A surface atom takes a neighbour's end group (the surface: Si(100)-(2×1), with one Cl on each dimer atom; the site: 1; the atom's end groups: Cl₃; the atom's bonds to the solid: 1; the earlier steps: 2 × Cl₂; the group that moves: Cl)", "what_changes": "the atom's replaced neighbours", "here": "3 Ge"}, {"series": "A surface atom takes a neighbour's end group (the surface: Si(100)-(2×1), with one X on each dimer atom; the site: 1; the atom's end groups: X₃; the atom's bonds to the solid: 1; the earlier steps: 2 × X₂; the atom's replaced neighbours: 3 Ge; the group that moves: X)", "what_changes": "the halogen X", "here": "Cl"}], "method": {"slab": "The slab was cut from the bulk crystal, with 7 atomic layers and an H-capped back. The lowest 2 layers and their H are held. For this record DFT relaxed all but the 32 held atoms of the slab's 84 (Ge₃Si₅₃H₁₆Cl₁₂), in a periodic cell of 10.87 by 10.87 Å at 90° (1.18 nm²) that is 30 Å high.", "dft": "Plane-wave PAW DFT, with a cutoff of 510 eV (around which the plane waves fade out), a 2×2 mesh of k-points shifted from Γ by 0.5 and 0.5 of a step, Gaussian smearing of 0.01 eV and a dipole correction. Each gas is one molecule in a box, at the same cutoff. Structures were converged on r²SCAN+rVV10's own forces, to 0.03 eV/Å unless a doubt says otherwise, by our optimiser, in which a learned potential only chooses the next point. Each energy is then a single point with a search for lower electronic states, magnetic ones included. The values in HSE06-D3(BJ), rev-vdW-DF2 and RPBE are such single points on r²SCAN+rVV10's structures, and not those methods' own minima or saddles. RPBE has no dispersion term, so can put a state that dispersion binds, as it does a large adsorbed molecule, far too high.", "search": "Paths were searched with the potential PET-MAD (PET-MAD-S 1.6, learned from r²SCAN without spin), with D3(BJ) added. From 3 choices of reacting atoms it relaxed 96 poses with the bonds half made, tried to climb from 3 of them to saddles, and drove the bonds from 10 other starts, and found 5 paths, repeats included. 5 of the lowest paths were then tried in DFT. The record gives the lowest, preferring those without side reactions. Each saddle has a negative curvature in DFT, and was followed down on both sides. A lower path, or another reaction altogether, may exist. Beside those counts, a second search from 23 new starts, with another learned potential, offered DFT two further paths. The path that is given came from it. The lowest product was also sought by a second search, from new starts.", "clusters": "A value “on a cluster” is the slab's in HSE06-D3(BJ), plus the named method's less HSE06-D3(BJ)'s on H16Cl6Ge3Si9, which is cut from each structure around the reacting atoms, with H on its 16 cut bonds. A gas is its own cluster. Those runs are the DFT code's, all-electron and scalar-relativistic, with the functionals in x2c-TZVPPall with added diffuse functions, and with no counterpoise correction. Whatever the cluster leaves out, such as most of a molecule's binding by dispersion, stays the hybrid's. As a test of the cut, the change from r²SCAN+rVV10 to HSE06-D3(BJ) in the barrier differs by 0.02 eV between cluster and slab, or 5% of that value.", "zero_point_terms": "They are harmonic, from the vibrations of 14 atoms at and around the reacting bonds, with all the others held."}, "known_errors": ["Against seven measured activation energies of eliminations from silanes, halodisilanes and germanes in the gas, r²SCAN+rVV10 with zero-point terms was off by 0.18 eV on average (8%), and missed our mark on the changes between like reactions (0.28 eV off, or about 100% of their mean size). On those molecules ωB97M-V (7%) and CCSD(T) (5%) met our marks. Taking SiF₂, SiCl₂, GeCl₂ or GeBr₂ out of a whole dimer on a perfect (100) terrace needed about twice the energy that their measured desorption temperatures imply (2.1 eV or 93% more, for an assumed prefactor of 10¹⁴ per second), which missed our mark, so a real face probably loses them by another route.", "In a random 44 steps with a whole barrier, a harder search from another seed moved that by a mean 0.04 eV (3%), and lowered no highest saddle by over 0.05 eV, but in two it found only a barrier 0.3 or 0.5 eV (5 or 48%) higher. Of eight with a partial or stray path, it lowered one by 1.05 eV (75% of those barriers' mean). Of 11 with no barrier, it gave a saddle in one. ", "Energies are electronic ones, extrapolated to no smearing, with no zero-point, thermal or entropy terms and no spin–orbit coupling. They hold for this slab and coverage, and the slab's size wasn't varied for this case.", "A surface that earlier steps prepared may not be in its lowest form. ", "The earlier steps leave the group in a pit, where its neighbours' new atoms can press on it, and its leaving relieves that strain. "], "doubts": ["Some of these results are doubtful; see the notes after them."], "reacting_bonds": {"mechanism_searched": "The reacting Si atom takes Cl from a nearby atom, and leaves. The two atoms that lose a bond are free to join.", "site_and_mechanism": "from a nearby atom", "bonds_to_form": ["Si49–Cl82"], "bonds_to_break": ["Ge52–Cl82", "Si49–Ge41"], "pairs_that_the_search_drew_together": ["Ge52–Ge41"]}, "outcome": "One saddle was found on the path.", "values": [{"quantity": "barrier", "definition": "The energy of the saddle less that of the surface before the step.", "eV": {"r²SCAN+rVV10": 0.4, "HSE06-D3(BJ)": 0.46, "rev-vdW-DF2": 0.31, "RPBE": 0.02, "ωB97M-V on a cluster": 0.5}, "agreement": "The slab's 3 methods with dispersion span 0.15 eV, or 38% of r²SCAN+rVV10's value.", "zero_point_term_to_add_eV": {"r²SCAN+rVV10": -0.02}}, {"quantity": "reverse barrier", "definition": "The energy of the saddle less that of the path's end.", "eV": {"r²SCAN+rVV10": 1.62, "HSE06-D3(BJ)": 1.5, "rev-vdW-DF2": 1.49, "RPBE": 2.84, "ωB97M-V on a cluster": null}, "agreement": "The slab's 3 methods with dispersion span 0.13 eV, or 8% of r²SCAN+rVV10's value.", "zero_point_term_to_add_eV": {"r²SCAN+rVV10": 0.01}}, {"quantity": "reaction energy", "definition": "The energy of the products apart less that of the surface before the step. It's negative where the step releases energy. The surface after is the lowest of 2 relaxed forms.", "eV": {"r²SCAN+rVV10": -1.0, "HSE06-D3(BJ)": -0.68, "rev-vdW-DF2": -1.05, "RPBE": -3.41, "ωB97M-V on a cluster": -0.66}, "agreement": "The slab's 3 methods with dispersion agree on the sign, and span 0.37 eV, or 37% of r²SCAN+rVV10's value. RPBE, without dispersion, has the same sign as r²SCAN+rVV10.", "zero_point_term_to_add_eV": {"r²SCAN+rVV10": -0.03}}, {"quantity": "reaction energy to the lowest product found", "definition": "The energy with the Cl taken from Ge48 in place of Ge52, to the lowest product of a separate search over sites and conformers, which a learned potential proposed and DFT relaxed. No path to that product was calculated. This case's series take this value. Its route or site: from a nearby atom. In it Ge41 is bonded to Si37, Si34 and Si50; Ge48 is bonded to Si36, Si33 and Si56.", "eV": {"r²SCAN+rVV10": -1.47, "HSE06-D3(BJ)": -1.16, "rev-vdW-DF2": -1.52, "RPBE": -3.83}, "agreement": "The slab's 3 methods with dispersion agree on the sign, and span 0.36 eV, or 24% of r²SCAN+rVV10's value. RPBE, without dispersion, has the same sign as r²SCAN+rVV10."}, {"quantity": "reaction energy before anything leaves", "definition": "The energy of the path's end less that of the surface before the step.", "eV": {"r²SCAN+rVV10": -1.22, "HSE06-D3(BJ)": -1.04, "rev-vdW-DF2": -1.17, "RPBE": -2.82, "ωB97M-V on a cluster": null}, "agreement": "The slab's 3 methods with dispersion agree on the sign, and span 0.18 eV, or 15% of r²SCAN+rVV10's value. RPBE, without dispersion, has the same sign as r²SCAN+rVV10.", "zero_point_term_to_add_eV": {"r²SCAN+rVV10": -0.02}}, {"quantity": "desorption energy of what leaves", "definition": "The energy of the products apart less that of the path's end. It includes the surface's relaxation afterwards, and no barrier to it was searched for. In r²SCAN+rVV10 its surface after the step lies 0.47 eV above the lowest product found, so a better way to the gas may need up to that much less.", "eV": {"r²SCAN+rVV10": 0.22, "HSE06-D3(BJ)": 0.36, "rev-vdW-DF2": 0.12, "RPBE": -0.59, "ωB97M-V on a cluster": null}, "agreement": "The slab's 3 methods with dispersion agree on the sign, and span 0.24 eV, or 109% of r²SCAN+rVV10's value. RPBE, without dispersion, has the opposite sign to r²SCAN+rVV10.", "zero_point_term_to_add_eV": {"r²SCAN+rVV10": -0.01}}], "rate_constants": {"about": "log₁₀ of rates in s⁻¹ over one saddle at one site, by harmonic transition-state theory. Each takes its method's energies, and r²SCAN+rVV10's quantum vibrations of the atoms that the zero-point terms cover, with those under 50 cm⁻¹ raised to that. The spread is that of the methods with dispersion. It isn't the whole error, since tunnelling, other paths, anharmonic motion and the other atoms' entropy are left out. None is given where a barrier is too low for the theory, or from a molecule that the method binds by under 3kT. They haven't been checked against measurements, and aren't rates of growth or etching.", "tables": [{"of": "From the surface before the step over the saddle.", "rates": [{"celsius": 25, "log10_per_second": {"r²SCAN+rVV10": 6.4, "HSE06-D3(BJ)": 5.3, "rev-vdW-DF2": 7.9, "RPBE": null, "ωB97M-V on a cluster": 4.7}, "spread_in_decades": 3.2}, {"celsius": 250, "log10_per_second": {"r²SCAN+rVV10": 9.3, "HSE06-D3(BJ)": 8.7, "rev-vdW-DF2": 10.1, "RPBE": null, "ωB97M-V on a cluster": 8.3}, "spread_in_decades": 1.8}, {"celsius": 600, "log10_per_second": {"r²SCAN+rVV10": 10.8, "HSE06-D3(BJ)": 10.5, "rev-vdW-DF2": 11.3, "RPBE": null, "ωB97M-V on a cluster": 10.3}, "spread_in_decades": 1.0}]}, {"of": "Backwards from the path's end over the saddle.", "rates": [{"celsius": 25, "log10_per_second": {"r²SCAN+rVV10": -16.5, "HSE06-D3(BJ)": -14.6, "rev-vdW-DF2": -14.3, "RPBE": null}, "spread_in_decades": 2.2}, {"celsius": 250, "log10_per_second": {"r²SCAN+rVV10": -4.8, "HSE06-D3(BJ)": -3.7, "rev-vdW-DF2": null, "RPBE": null}}, {"celsius": 600, "log10_per_second": {"r²SCAN+rVV10": null, "HSE06-D3(BJ)": 2.0, "rev-vdW-DF2": null, "RPBE": null}}]}]}, "notes": ["ωB97M-V on a cluster gave no energy for the path's end. A closed shell or a doublet on the cluster can't stand for the slab's spin."], "states": {"about": "All of these are r²SCAN+rVV10's, unless a key names another method. An atom's number is its place in the cell, and a bonded neighbour is any atom within about 1.3 times the sum of the covalent radii, which at a saddle can be a mere contact. Energies count from the surface before the step, with any arriving gas far away. An imaginary wavenumber is from DFT's curvature along a direction that the optimiser's model gave, so its size is a lower limit. Bader's charges are left out where their basins were doubtful, and on a slab with covalent bonds between like atoms, where their signs can mislead. Löwdin's are on another scale, and are too positive by the electrons that their orbitals miss, as their mean shows. Atoms' moments are Hirshfeld's. A slab's gap and edges are those of the whole thin slab at its k-points, surface states and underside included, so they aren't the material's own. Those points omit Γ, so they can overstate even the slab's gap, and serve only to compare states. Where a molecule has no bound empty level, its LUMO is a state of its box. The dipole is the whole cell's, and is positive where its positive end is on top.", "in_order": [{"state": "the surface before the step", "is": "a minimum", "energy_eV": 0.0, "lengths_Å": {"Si49–Cl82": 2.64, "Ge52–Cl82": 2.23, "Si49–Ge41": 2.54, "Ge52–Ge41": 4.25}, "bonded_neighbours_Å": {"Ge41": "Si50 2.42, Si37 2.45, Si34 2.48, Si49 2.54", "Si49": "Cl73 2.08, Cl83 2.08, Cl81 2.09, Cl82 2.64, Cl84 2.67, Ge41 2.54", "Ge52": "Cl76 2.13, Cl82 2.23, Si43 2.36, Si44 2.40", "Cl82": "Ge52 2.23, Si49 2.64"}, "loewdin_charges_e": {"Ge41": -0.09, "Si49": 0.88, "Ge52": 0.5, "Cl82": -0.16, "mean of all atoms": 0.04}, "gap_eV": {"r²SCAN+rVV10": 1.59, "HSE06-D3(BJ)": 2.04}, "band_edges_from_the_vacuum_eV": {"r²SCAN+rVV10": {"highest_filled": -6.45, "lowest_empty": -4.86}, "HSE06-D3(BJ)": {"highest_filled": -6.77, "lowest_empty": -4.73}}, "dipole_e_Å": -0.83}, {"state": "the path's start", "is": "a minimum", "energy_eV": 0.0, "lengths_Å": {"Si49–Cl82": 2.65, "Ge52–Cl82": 2.23, "Si49–Ge41": 2.54, "Ge52–Ge41": 4.25}}, {"state": "the saddle", "is": "a saddle", "energy_eV": 0.4, "lengths_Å": {"Si49–Cl82": 2.28, "Ge52–Cl82": 2.37, "Si49–Ge41": 3.3, "Ge52–Ge41": 4.1}, "angles_deg": {"Ge52–Cl82–Si49": 123, "Ge41–Si49–Cl82": 80}, "imaginary_wavenumber_per_cm": 95, "bonded_neighbours_Å": {"Ge41": "Si50 2.41, Si37 2.43, Si34 2.48", "Si49": "Cl73 2.03, Cl81 2.04, Cl83 2.04, Cl82 2.28", "Ge52": "Cl76 2.13, Cl82 2.37, Si43 2.38, Si44 2.40", "Cl82": "Si49 2.28, Ge52 2.37"}, "loewdin_charges_e": {"Ge41": -0.27, "Si49": 1.04, "Ge52": 0.48, "Cl82": -0.08, "mean of all atoms": 0.04}, "gap_eV": {"r²SCAN+rVV10": 1.18, "HSE06-D3(BJ)": 1.57}, "dipole_e_Å": -0.57}, {"state": "the path's end", "is": "a minimum", "energy_eV": -1.22, "lengths_Å": {"Si49–Cl82": 2.02, "Ge52–Cl82": 4.05, "Si49–Ge41": 6.12, "Ge52–Ge41": 4.02}, "bonded_neighbours_Å": {"Ge41": "Si37 2.36, Si50 2.37, Si34 2.39", "Si49": "Cl81 2.02, Cl83 2.02, Cl82 2.02, Cl73 2.02", "Ge52": "Cl76 2.18, Si44 2.39, Si43 2.41", "Cl82": "Si49 2.02"}, "loewdin_charges_e": {"Ge41": -0.04, "Si49": 1.17, "Ge52": 0.23, "Cl82": -0.2, "mean of all atoms": 0.04}, "moments_muB": {"cell": 0.0, "Ge52": -0.42, "Ge41": 0.38}, "gap_eV": {"r²SCAN+rVV10": 0.55, "HSE06-D3(BJ)": 0.85}, "dipole_e_Å": -0.68, "other_bonds_since_the_reactants": "Si49–Cl84 parted"}, {"state": "the surface after the step", "is": "a minimum", "lengths_Å": {"Ge52–Ge41": 2.87}, "bonded_neighbours_Å": {"Ge41": "Si37 2.36, Si50 2.40, Si34 2.51, Ge52 2.87", "Ge52": "Cl76 2.17, Si44 2.40, Si43 2.49, Ge41 2.87"}, "loewdin_charges_e": {"Ge41": -0.03, "Ge52": 0.28, "mean of all atoms": 0.04}, "gap_eV": {"r²SCAN+rVV10": 1.24, "HSE06-D3(BJ)": 1.67}, "band_edges_from_the_vacuum_eV": {"r²SCAN+rVV10": {"highest_filled": -6.26, "lowest_empty": -5.02}, "HSE06-D3(BJ)": {"highest_filled": -6.57, "lowest_empty": -4.9}}, "dipole_e_Å": -0.72}, {"state": "the leaving gas", "is": "a molecule of SiCl₄", "lengths_Å": {"Si49–Cl82": 2.02}, "bonded_neighbours_Å": {"Si49": "Cl73 2.02, Cl83 2.02, Cl82 2.02, Cl81 2.02", "Cl82": "Si49 2.02"}, "loewdin_charges_e": {"Si49": 1.19, "Cl82": -0.2, "mean of all atoms": 0.08}, "homo_lumo_gap_eV": {"r²SCAN+rVV10": 7.08, "HSE06-D3(BJ)": 7.89}}]}, "structures": {"about": "Positions in Å of the reacting groups and the atoms that hold them, with the vacuum along +z. The minima and saddles are r²SCAN+rVV10's. The slab is periodic in its plane, so two bonded atoms may be printed a cell apart.", "the path's start": "Si34 2.77 8.09 12.62; Si37 5.40 5.47 12.41; Ge41 4.21 6.75 14.14; Si43 4.00 1.27 13.64; Si44 6.82 4.19 13.75; Si49 3.46 6.13 16.48; Si50 6.21 7.76 15.05; Ge52 5.33 2.73 14.93; Cl73 3.07 8.16 16.73; Cl76 6.27 1.88 16.65; Cl81 5.32 5.68 17.32; Cl82 3.48 3.56 15.85; Cl83 2.25 5.42 18.02; Cl84 1.23 5.67 15.07", "the saddle": "Si34 2.80 8.05 12.58; Si37 5.40 5.52 12.35; Ge41 4.07 6.56 14.09; Si43 3.96 1.28 13.66; Si44 6.81 4.22 13.69; Si49 3.35 5.52 17.14; Si50 6.03 7.68 14.96; Ge52 5.36 2.75 14.90; Cl73 2.93 7.51 17.16; Cl76 6.33 1.94 16.61; Cl81 5.29 5.36 17.76; Cl82 3.43 3.52 16.05; Cl83 2.15 4.78 18.61; Cl84 1.16 5.49 15.38", "the path's end": "Si34 2.72 8.16 12.45; Si37 5.46 5.40 12.24; Ge41 4.21 6.77 13.70; Si43 4.00 1.41 13.76; Si44 6.79 4.15 13.70; Si49 3.64 4.84 19.47; Si50 5.99 7.63 15.01; Ge52 5.13 3.10 15.05; Cl73 2.60 6.37 18.66; Cl76 6.19 2.07 16.64; Cl81 5.61 5.15 19.21; Cl82 3.11 3.11 18.57; Cl83 3.22 4.72 21.45; Cl84 2.10 5.27 15.28"}, "notes_on_the_results": {"doubts": ["The layer is crowded, with a Cl of the reacting atom 3.10 Å from another atom's, and the energies include that strain or its relief.", "By the path's end, Si49–Cl84 parted too. The equation doesn't show that, and the energies include it."]}, "run_times": ["r²SCAN+rVV10 relaxation, with the learned potential PET-MAD choosing the steps, 10 runs (79 to 84 atoms): 29 to 151 s each on 16 vCPUs (AMD EPYC, Intel Xeon).", "r²SCAN+rVV10 single point, with a search for lower electronic states, 14 runs (79 to 84 atoms): 59 to 427 s each on 16 vCPUs (AMD EPYC, Intel Xeon).", "search for the lowest product with the learned potential PET-MAD and D3(BJ), 3 runs (82 to 84 atoms): 107 to 363 s each on 16 vCPUs (AMD EPYC).", "r²SCAN+rVV10 relaxation of a molecule in the DFT code, with the learned potential PET-MAD choosing the steps, 3 runs (2 to 5 atoms): 10 to 27 s each on 8 vCPUs (AMD EPYC).", "r²SCAN+rVV10 single point of a molecule in the DFT code, with a search for lower electronic states, 3 runs (2 to 5 atoms): 13 to 28 s each on 8 vCPUs (AMD EPYC).", "relaxations with the learned potential PET-MAD and D3(BJ) (84 atoms): 291 s on 8 vCPUs (AMD EPYC).", "search for the step's paths with the learned potential PET-MAD and D3(BJ) (84 atoms): 955 s on 16 vCPUs (AMD EPYC).", "starts for a second search with the learned potential PET-MAD and D3(BJ) (84 atoms): 265 s on 8 vCPUs (AMD EPYC).", "searches for saddles and their ends with a learned potential, and not DFT (84 atoms): 20 s on one shared H100.", "single points on a second search's paths with the learned potential PET-MAD and D3(BJ) (84 atoms): 41 s on 4 vCPUs (Intel Xeon).", "r²SCAN+rVV10 search for saddles and their ends in the DFT code, with the learned potential PET-MAD choosing the steps (84 atoms): 2,552 s on 16 vCPUs (AMD EPYC).", "first guesses at the step's saddles with the learned potential PET-MAD and D3(BJ) (84 atoms): 220 s on 16 vCPUs (Intel Xeon).", "relaxations with a learned potential, and not DFT (79 atoms): 6 s on one shared H100.", "checks of the proposed structures with the learned potential PET-MAD and D3(BJ) (84 atoms): 49 s on 8 vCPUs (AMD EPYC).", "rev-vdW-DF2 single point, with a search for lower electronic states, 2 runs (79 to 84 atoms): 72 to 73 s each on 16 vCPUs (AMD EPYC, Intel Xeon).", "RPBE single point, with a search for lower electronic states, 2 runs (79 to 84 atoms): 56 to 85 s each on 16 vCPUs (AMD EPYC, Intel Xeon).", "HSE06-D3(BJ) single point, with a search for lower electronic states, 2 runs (79 to 84 atoms): 13 to 14 s each on one H200.", "rev-vdW-DF2 single point of a molecule in the DFT code, with a search for lower electronic states (5 atoms): 12 s on 8 vCPUs (AMD EPYC).", "RPBE single point of a molecule in the DFT code, with a search for lower electronic states (5 atoms): 7 s on 8 vCPUs (AMD EPYC).", "HSE06-D3(BJ) single point of a molecule in the DFT code, with a search for lower electronic states (5 atoms): 13 s on 8 vCPUs (AMD EPYC).", "rev-vdW-DF2 single points on 3 structures in the DFT code, with a search for lower electronic states (84 atoms): 273 s on 16 vCPUs (AMD EPYC).", "RPBE single points on 3 structures in the DFT code, with a search for lower electronic states (84 atoms): 553 s on 16 vCPUs (Intel Xeon).", "HSE06-D3(BJ) single points on 3 structures in the DFT code, with a search for lower electronic states (84 atoms): 44 s on one H100.", "r²SCAN+rVV10 force constants by finite differences in the DFT code, 4 runs (79 to 84 atoms): 420 to 3,159 s each on 16 vCPUs (AMD EPYC).", "r²SCAN+rVV10 force constants by finite differences in the DFT code (5 atoms): 55 s on 8 vCPUs (AMD EPYC).", "single points of a molecule or a capped cluster in HSE06-D3(BJ), ωB97M-V, r²SCAN+rVV10, in a triple-zeta basis, in the DFT code, 2 runs (34 atoms): 43 to 52 s each on 16 vCPUs (AMD EPYC).", "single points of a molecule or a capped cluster in HSE06-D3(BJ), ωB97M-V, r²SCAN+rVV10, in a triple-zeta basis, in the DFT code, 2 runs (5 to 29 atoms): 9 to 39 s each on 8 vCPUs (AMD EPYC, Intel Xeon)."]}